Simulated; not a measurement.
{"material": "amorphous SiO₂/largely crystalline HfO₂ with an oxide layer of 75% Sn and 25% Ge", "family": "dipole layers between amorphous silica and largely crystalline hafnia", "design": {"dopant": "Sn", "codopant": "Ge", "share": 25}, "added_cations_1e14_per_cm2": {"Ge": 1.81, "Sn": 5.44}, "method": "Learned potentials made this structure. NEP89 quenched the two films, and PET-MAD relaxed them, and then, with every mass set to 25 u, melted the middle of the stack at 5000 K, held it at 3200 K for 4.5 ps, cooled it to 1400 K in 9 ps and then to 100 K, and relaxed it. r²SCAN at 500 eV (PAW, Γ point, dipole correction) then relaxed it for up to 12 steps, towards 0.12 eV/Å. Atoms tagged 0 stayed where the potentials put them, and those tagged 2 moved as one body. The undoped stacks' and crystalline oxides' values were calculated beforehand in the DFT code, with the same PAW files. A threshold shift is the vacuum step of a blank, which is the same stack with a layer of HfO₂, less this stack's.", "check_against_measurements": "This method missed its check: for six elements, differences between mean shifts were 0.32 V off, where 0.25 was allowed and predicting no change gives 0.44. That supports a large change's direction, and not its size. The other quantities are unchecked. No measured shift was compared for Ge. No measured shift was compared for Sn.", "limits": "There is no silicon channel, gate metal or fixed charge, and the layer was put at the interface by hand. The potentials have no explicit long-range electrostatics. PET-MAD's energies favour large dipoles more than r²SCAN's do, so it probably exaggerates differences between layers. The slab's free faces can set its gap. The melt's height is fixed by an assumed volume for each oxide, which the added thickness mostly repeats.", "note": "This is one small glass. Its step scatters from glass to glass by 0.6 to 1.2 V, depending on the layer, so only the mean of many is a prediction. A state's shares are as the DFT code divides it among the atoms, and another division would give other shares.", "zero_of_the_shifts": "The blank only adds HfO₂ to HfO₂, which should shift nothing, yet its vacuum step lies 0.26 ± 0.05 V from that of the stack with no layer, for an unknown cause. So the zero of these shifts is unsure by about that much, and those from the blank were mostly more negative than the measured ones.", "threshold_shift_of_all_cells_V": {"mean": 0.03, "standard_error": 0.074, "cells": 123, "mean_from_the_stack_with_no_layer": 0.295}, "r2SCAN": {"vacuum_step_hafnia_less_silica_eV": -2.002, "slab_gap_eV": 2.468, "highest_filled_state_shares": {"O": 0.97, "Si": 0.0, "Hf": 0.01, "Ge": 0.0, "Sn": 0.02}, "lowest_empty_state_shares": {"O": 0.57, "Si": 0.01, "Hf": 0.04, "Ge": 0.03, "Sn": 0.34}, "threshold_shift_V": 0.712, "largest_force_left_eV_per_angstrom": 0.201, "dopants": {"Ge": {"effective_coordination_number": 3.97, "oxygen_bond_angstrom": 1.742, "share_of_its_oxygens_on_Si": 0.25, "share_of_its_oxygens_on_Hf": 0.38}, "Sn": {"effective_coordination_number": 4.44, "oxygen_bond_angstrom": 1.993, "share_of_its_oxygens_on_Si": 0.36, "share_of_its_oxygens_on_Hf": 0.27}}, "Si_O_Si_bridges": 42, "oxygens_on_one_Si": 12, "O_O_bonds": 0}, "structure_from_the_learned_potentials": {"cell_angstrom": [10.5, 10.5, 30.0], "elements": "O Si O Si O O O Si Si Si Si O O O O O O O Si O O O O O O O O Si Si O O O Si Si Si Si O O O O O Si O Si Si O O Si O O O Si Si Si O O Si O O O O O O O O O O Si Si O O Si O O O Hf Hf O O O O Hf Hf O O Hf O O O Hf Hf O Hf O O O O O O Hf Hf Hf O Hf Hf O O O O O O O O O Hf Hf Hf O O O O Hf Hf O O O Hf O O Hf O Hf Hf O Hf O O O O Hf O O O O Ge Sn O Sn O O O O O O O O Sn O O Sn Ge O O Sn O O Sn O", "tags": "000111001000100001110011001000101100001100001110000111111100111110111110122111221122221221111121112222111211111111122221222222111121212122122222111111111111111111111111", "positions_angstrom": [[5.39, 8.342, 6.118], [2.246, 3.444, 6.201], [2.34, 6.485, 8.185], [2.096, 8.912, 11.852], [9.134, 5.186, 10.997], [6.109, 9.263, 12.872], [1.194, 2.421, 5.484], [0.856, 8.887, 6.7], [7.837, 4.453, 10.336], [4.861, 2.137, 6.816], [2.404, 6.354, 6.556], [0.125, 1.775, 7.809], [9.599, 9.086, 10.83], [1.341, 10.381, 6.262], [5.27, 7.155, 8.433], [6.27, 3.005, 6.828], [5.158, 4.375, 8.676], [2.993, 3.773, 10.119], [1.038, 1.349, 11.345], [0.967, 9.356, 19.018], [3.773, 2.955, 5.909], [7.704, 4.504, 8.712], [8.904, 7.421, 12.948], [3.643, 4.087, 12.617], [3.962, 6.274, 6.188], [1.108, 8.76, 8.297], [2.325, 8.102, 10.466], [6.443, 4.4, 7.681], [5.823, 9.786, 6.731], [7.312, 9.922, 6.142], [7.693, 0.294, 10.622], [1.628, 7.661, 5.961], [4.877, 3.013, 12.49], [6.008, 4.564, 17.588], [0.986, 2.712, 8.789], [5.941, 8.342, 9.289], [6.418, 5.698, 6.689], [5.719, 9.681, 8.36], [1.727, 10.47, 11.734], [0.825, 8.306, 12.667], [4.353, 1.982, 8.367], [0.433, 1.247, 6.305], [5.031, 0.62, 6.258], [8.786, 10.09, 6.695], [9.752, 8.722, 12.43], [5.141, 8.357, 10.67], [3.487, 8.831, 12.649], [1.553, 7.498, 9.199], [9.752, 8.802, 6.432], [9.444, 0.815, 5.843], [1.853, 4.984, 5.866], [2.381, 3.904, 11.637], [0.121, 5.206, 10.416], [4.979, 8.295, 12.279], [9.94, 1.396, 11.481], [1.649, 2.573, 12.198], [8.328, 1.535, 11.464], [5.134, 2.716, 10.884], [0.121, 3.906, 9.436], [8.699, 10.322, 8.31], [7.536, 8.292, 9.549], [6.647, 5.273, 11.052], [4.593, 1.568, 13.19], [0.287, 6.623, 9.682], [1.512, 1.615, 9.833], [2.088, 3.343, 7.8], [1.286, 5.088, 11.548], [8.441, 9.629, 9.782], [4.398, 3.189, 9.499], [7.948, 2.896, 10.713], [7.69, 1.529, 12.94], [5.295, 6.881, 6.831], [0.858, 7.525, 20.834], [7.841, 0.507, 24.512], [7.513, 9.257, 22.699], [4.942, 5.633, 20.288], [7.383, 0.339, 19.138], [1.155, 5.497, 19.177], [10.282, 0.512, 24.461], [4.984, 9.263, 22.502], [2.233, 4.792, 16.839], [2.644, 3.92, 18.672], [1.15, 4.007, 22.987], [2.59, 4.006, 24.514], [5.031, 7.512, 24.461], [8.986, 5.757, 24.087], [9.516, 4.044, 20.59], [7.841, 4.007, 24.516], [2.263, 2.257, 22.7], [9.963, 2.161, 20.327], [7.536, 7.515, 19.084], [3.446, 9.326, 18.859], [10.015, 5.908, 20.314], [5.976, 0.86, 17.814], [2.591, 0.506, 24.514], [0.852, 0.539, 20.888], [8.33, 8.282, 15.753], [3.618, 0.526, 20.771], [7.513, 2.258, 22.7], [3.735, 5.756, 24.088], [3.736, 9.255, 24.087], [6.4, 4.008, 22.989], [3.372, 10.195, 16.113], [0.326, 5.657, 17.095], [9.992, 9.294, 20.377], [2.263, 9.257, 22.699], [3.412, 4.036, 20.59], [3.677, 7.492, 20.705], [6.067, 3.689, 13.322], [1.088, 2.464, 19.175], [6.467, 5.802, 18.629], [6.061, 3.96, 20.91], [3.635, 6.038, 18.659], [5.113, 7.84, 16.812], [4.76, 2.395, 20.347], [1.149, 0.507, 22.988], [8.987, 2.258, 24.089], [10.282, 4.012, 24.458], [10.236, 2.264, 22.503], [6.194, 7.36, 20.763], [7.841, 7.507, 24.513], [1.15, 7.507, 22.986], [8.986, 9.257, 24.088], [2.59, 7.506, 24.512], [10.234, 9.266, 22.502], [10.234, 5.766, 22.502], [4.758, 9.21, 20.426], [1.787, 7.42, 17.275], [8.901, 1.517, 15.854], [2.234, 7.609, 19.286], [2.263, 5.756, 22.699], [2.23, 0.532, 19.353], [6.4, 7.507, 22.988], [6.133, 0.642, 20.726], [6.4, 0.506, 22.987], [5.166, 5.064, 16.311], [7.513, 5.756, 22.701], [10.282, 7.512, 24.458], [6.172, 9.084, 18.94], [3.736, 2.256, 24.089], [4.985, 2.263, 22.505], [5.031, 4.011, 24.46], [5.031, 0.509, 24.46], [4.984, 5.766, 22.504], [8.849, 6.991, 14.681], [6.177, 0.529, 13.628], [3.457, 2.009, 18.707], [1.983, 8.812, 15.738], [8.686, 1.934, 18.633], [0.404, 9.898, 15.832], [9.3, 9.937, 13.393], [10.358, 6.471, 15.362], [6.665, 10.388, 15.415], [7.21, 3.65, 17.063], [7.702, 5.693, 14.578], [8.792, 7.549, 20.656], [6.567, 5.535, 13.001], [5.15, 6.839, 12.932], [8.832, 0.472, 20.678], [3.715, 6.376, 16.524], [8.7, 2.756, 17.046], [2.919, 7.287, 14.93], [9.982, 3.898, 16.96], [5.178, 9.793, 16.852], [8.646, 9.278, 18.736], [4.973, 3.843, 18.643], [8.974, 10.12, 15.344], [9.284, 6.373, 18.417]]}, "structure_after_r2SCAN": {"cell_angstrom": [10.5, 10.5, 30.0], "elements": "O Si O Si O O O Si Si Si Si O O O O O O O Si O O O O O O O O Si Si O O O Si Si Si Si O O O O O Si O Si Si O O Si O O O Si Si Si O O Si O O O O O O O O O O Si Si O O Si O O O Hf Hf O O O O Hf Hf O O Hf O O O Hf Hf O Hf O O O O O O Hf Hf Hf O Hf Hf O O O O O O O O O Hf Hf Hf O O O O Hf Hf O O O Hf O O Hf O Hf Hf O Hf O O O O Hf O O O O Ge Sn O Sn O O O O O O O O Sn O O Sn Ge O O Sn O O Sn O", "tags": "000111001000100001110011001000101100001100001110000111111100111110111110122111221122221221111121112222111211111111122221222222111121212122122222111111111111111111111111", "positions_angstrom": [[5.39, 8.342, 6.118], [2.246, 3.444, 6.201], [2.34, 6.485, 8.185], [2.164, 8.907, 11.8], [9.141, 5.15, 11.009], [6.153, 9.3, 12.942], [1.194, 2.421, 5.484], [0.856, 8.887, 6.7], [7.842, 4.435, 10.329], [4.861, 2.137, 6.816], [2.404, 6.354, 6.556], [0.125, 1.775, 7.809], [9.661, 9.079, 10.73], [1.341, 10.381, 6.262], [5.27, 7.155, 8.433], [6.27, 3.005, 6.828], [5.158, 4.375, 8.676], [3.009, 3.789, 10.132], [1.066, 1.337, 11.319], [1.555, 9.226, 18.616], [3.773, 2.955, 5.909], [7.704, 4.504, 8.712], [8.969, 7.393, 12.808], [3.667, 4.047, 12.644], [3.962, 6.274, 6.188], [1.108, 8.76, 8.297], [2.404, 8.108, 10.416], [6.443, 4.4, 7.681], [5.823, 9.786, 6.731], [7.312, 9.922, 6.142], [7.713, 0.264, 10.642], [1.628, 7.661, 5.961], [4.906, 2.98, 12.49], [6.46, 4.536, 17.091], [0.986, 2.712, 8.789], [5.941, 8.342, 9.289], [6.418, 5.698, 6.689], [5.719, 9.681, 8.36], [1.748, 10.454, 11.71], [0.894, 8.244, 12.564], [4.353, 1.982, 8.367], [0.433, 1.247, 6.305], [5.031, 0.62, 6.258], [8.786, 10.09, 6.695], [9.837, 8.682, 12.305], [5.206, 8.367, 10.706], [3.541, 8.862, 12.632], [1.553, 7.498, 9.199], [9.752, 8.802, 6.432], [9.444, 0.815, 5.843], [1.853, 4.984, 5.866], [2.405, 3.887, 11.654], [0.133, 5.189, 10.439], [5.052, 8.321, 12.312], [9.969, 1.399, 11.42], [1.677, 2.544, 12.194], [8.358, 1.522, 11.448], [5.121, 2.676, 10.882], [0.121, 3.906, 9.436], [8.699, 10.322, 8.31], [7.541, 8.283, 9.53], [6.652, 5.272, 11.027], [4.683, 1.547, 13.238], [0.31, 6.62, 9.732], [1.555, 1.621, 9.816], [2.088, 3.343, 7.8], [1.288, 5.053, 11.58], [8.445, 9.618, 9.76], [4.4, 3.184, 9.499], [7.931, 2.876, 10.706], [7.789, 1.522, 12.955], [5.295, 6.881, 6.831], [1.431, 7.386, 20.439], [8.488, 0.36, 24.096], [8.16, 9.11, 22.283], [5.508, 5.445, 19.858], [7.971, 0.235, 18.801], [1.65, 5.333, 18.825], [10.929, 0.365, 24.045], [5.632, 9.116, 22.086], [2.688, 4.668, 16.442], [3.132, 3.819, 18.298], [1.798, 3.86, 22.572], [3.237, 3.859, 24.098], [5.678, 7.365, 24.045], [9.634, 5.61, 23.672], [10.018, 3.923, 20.247], [8.488, 3.86, 24.1], [2.911, 2.11, 22.284], [10.499, 2.056, 19.977], [8.132, 7.41, 18.606], [4.05, 9.173, 18.514], [10.54, 5.771, 19.953], [6.23, 0.962, 18.048], [3.238, 0.359, 24.098], [1.444, 0.397, 20.475], [8.581, 8.153, 15.656], [4.234, 0.436, 20.277], [8.16, 2.111, 22.284], [4.383, 5.609, 23.673], [4.384, 9.108, 23.671], [7.048, 3.862, 22.573], [3.54, 10.263, 16.189], [0.782, 5.533, 16.711], [10.595, 9.165, 19.976], [2.91, 9.11, 22.283], [4.009, 3.915, 20.14], [4.274, 7.355, 20.34], [6.126, 3.664, 13.269], [1.58, 2.365, 18.826], [6.946, 5.771, 18.11], [6.655, 3.808, 20.436], [4.125, 5.927, 18.255], [5.184, 7.882, 16.268], [5.409, 2.162, 19.736], [1.797, 0.36, 22.572], [9.634, 2.111, 23.673], [10.929, 3.865, 24.042], [10.883, 2.117, 22.088], [6.8, 7.302, 20.29], [8.489, 7.36, 24.097], [1.798, 7.36, 22.57], [9.633, 9.11, 23.672], [3.238, 7.359, 24.096], [10.882, 9.119, 22.086], [10.882, 5.619, 22.086], [5.399, 9.05, 20.05], [2.148, 7.273, 16.99], [9.184, 1.325, 15.692], [2.811, 7.448, 18.939], [2.91, 5.609, 22.283], [2.777, 0.432, 18.906], [7.048, 7.36, 22.572], [6.792, 0.329, 20.441], [7.047, 0.36, 22.571], [5.595, 5.045, 15.827], [8.161, 5.609, 22.286], [10.929, 7.365, 24.042], [6.717, 8.991, 18.354], [4.383, 2.109, 23.674], [5.633, 2.116, 22.089], [5.678, 3.864, 24.044], [5.679, 0.362, 24.044], [5.632, 5.619, 22.088], [9.055, 6.879, 14.502], [6.295, 0.558, 13.704], [3.906, 1.941, 18.229], [2.392, 8.746, 15.547], [9.1, 1.932, 18.355], [0.761, 9.745, 15.568], [9.4, 9.89, 13.286], [10.593, 6.346, 15.07], [6.797, 10.442, 15.504], [7.647, 3.583, 16.589], [7.915, 5.587, 14.434], [9.367, 7.447, 20.222], [6.628, 5.508, 12.975], [5.259, 6.866, 12.974], [9.415, 0.327, 20.284], [4.053, 6.251, 16.084], [9.124, 2.697, 16.741], [3.034, 7.145, 14.604], [10.468, 3.742, 16.601], [5.402, 9.756, 16.832], [9.226, 9.188, 18.315], [5.475, 3.79, 18.163], [9.348, 9.949, 15.245], [9.776, 6.202, 18.036]]}, "run_times": ["melt and quench of 2 cells with the learned potential PET-MAD, 64 runs (168 atoms): 3,478 to 8,667 s each on 4 vCPUs (AMD EPYC).", "r²SCAN relaxation, 128 runs (168 atoms): 98 to 833 s each on 16 vCPUs (AMD EPYC, Intel Xeon).", "HSE06 single point, 4 runs (168 atoms): 520 to 907 s each on 16 vCPUs (AMD EPYC, Intel Xeon)."]}